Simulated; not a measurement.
{"formula": "HfTiN2", "space_group": "P4/mmm", "property": "phonon spectrum", "method": {"name": "harmonic phonons by finite displacements in r²SCAN", "program": "The DFT code for the forces and phonopy 4.13 for the dynamical matrices, with our own scripts for the force constants, their interpolation and the sums", "known_error": "In our tests on crystals that r²SCAN makes metals without moments, the entropy at 298 K was typically 2% from the measured one and at worst 13% too low (13 crystals), the highest optical frequency at Γ, without any longitudinal shift, typically 4% and at worst 14% (14), and the zone's boundary wasn't tested. Those tests had phonopy's usual interpolation, and not this one, which hasn't been tested against measurement. It's least sure for the softest sound waves, which it can make too stiff or too soft, and so for the displacements, above all in layers, chains or molecules."}, "notes": ["The force constants are from frozen waves at 10 distinct wavevectors, on a superlattice that is at least 12 Å across.", "The electrons are smeared by 0.15 eV, which weakens any anomaly that comes from the Fermi surface.", "The sums over the modes are given whether or not the crystal survives to each temperature, and leave out anharmonicity, thermal expansion and the electrons' part.", "The k-points can move a metal's low modes far: in our tests a denser mesh raised one by half in one metal, and made a large imaginary one real in another.", "An instability that the Fermi surface causes between the calculated wavevectors could be missed, as could a weak one to a uniform strain.", "The Debye temperature is that of a Debye spectrum with the same mean frequency, and can lie far from the usual one, which rests on the sound waves.", "The values leave out spin–orbit coupling."], "structure": {"cell": {"a": 3.116, "c": 4.395}, "sites": [["Hf", "1a", 0, 0, 0], ["Ti", "1d", 0.5, 0.5, 0.5], ["N", "1b", 0, 0, 0.5], ["N", "1c", 0.5, 0.5, 0]], "relaxed_in": "r²SCAN", "starting_structure": "an ordered model of a disordered alloy, made by putting other elements into a structure from the Materials Project or the Crystallography Open Database and relaxing it with the learned potential PET-OMat"}, "values": {"has_imaginary_modes": false, "highest_frequency_cm-1": 647, "optical_frequencies_at_gamma_cm-1": [206, 206, 244, 426, 426, 471, 562, 563, 563], "frequencies_at_zone_boundary_cm-1": {"R": [79, 128, 147, 163, 170, 206, 421, 440, 464, 606, 607, 647], "Z": [106, 106, 154, 197, 197, 213, 409, 409, 462, 556, 556, 624], "X": [109, 119, 132, 163, 197, 266, 422, 440, 458, 545, 603, 623], "A": [130, 167, 185, 185, 233, 233, 432, 432, 446, 565, 565, 622], "M": [139, 179, 179, 232, 232, 269, 449, 449, 471, 569, 569, 570]}, "dispersion_cm-1": {"(ζ, 0, 0)": {"ζ = 0": [0, 0, 0, 206, 206, 244, 426, 426, 471, 562, 563, 563], "ζ = 1/8*": [56, 58, 95, 201, 216, 238, 433, 434, 468, 560, 567, 571], "ζ = 1/4*": [98, 101, 159, 177, 221, 237, 439, 448, 460, 556, 582, 586], "ζ = 3/8*": [115, 126, 137, 189, 191, 255, 430, 446, 456, 549, 599, 609], "ζ = 1/2": [109, 119, 132, 163, 197, 266, 422, 440, 458, 545, 603, 623]}, "(ζ, ζ, 0)": {"ζ = 0": [0, 0, 0, 206, 206, 244, 426, 426, 471, 562, 563, 563], "ζ = 1/8*": [72, 73, 122, 184, 229, 237, 434, 439, 465, 558, 560, 581], "ζ = 1/4": [119, 129, 133, 171, 230, 258, 433, 438, 457, 551, 558, 600], "ζ = 3/8*": [141, 163, 173, 191, 221, 279, 440, 444, 468, 562, 570, 589], "ζ = 1/2": [139, 179, 179, 232, 232, 269, 449, 449, 471, 569, 569, 570]}, "(0, 0, ζ)": {"ζ = 0": [0, 0, 0, 206, 206, 244, 426, 426, 471, 562, 563, 563], "ζ = 1/8*": [39, 39, 72, 208, 208, 235, 426, 426, 471, 563, 563, 571], "ζ = 1/4*": [72, 72, 124, 209, 209, 219, 422, 422, 470, 562, 562, 593], "ζ = 3/8*": [96, 96, 148, 203, 203, 212, 414, 414, 465, 559, 559, 615], "ζ = 1/2": [106, 106, 154, 197, 197, 213, 409, 409, 462, 556, 556, 624]}}, "density_of_states": {"bin_width_cm-1": 40, "percent_of_modes": [0, 1, 7, 13, 13, 12, 3, 0, 0, 0, 11, 14, 0, 3, 14, 8, 0]}, "mean_frequency_cm-1": 343, "mean_frequency_by_element_cm-1": {"Hf": 154, "Ti": 205, "N": 508}, "debye_temperature_of_the_mean_frequency_K": 659, "widest_gap_cm-1": 125, "branch_groups": [{"branches": 6, "range_cm-1": [0, 284], "kinetic_energy_percent": {"Hf": 49, "Ti": 48}}, {"branches": 3, "range_cm-1": [409, 471], "kinetic_energy_percent": {"N": 96}}, {"branches": 3, "range_cm-1": [542, 647], "kinetic_energy_percent": {"N": 99}}], "zero_point_energy_meV_per_atom": 63.9, "vibrational_free_energy_meV_per_atom": {"50 K": 64, "100 K": 62, "200 K": 53, "298 K": 37, "600 K": -51, "1000 K": -223}, "vibrational_entropy_J_per_K_mol_atoms": {"50 K": 1.0, "100 K": 4.7, "200 K": 12.8, "298 K": 19.8, "600 K": 34.9, "1000 K": 47.1}, "isochoric_heat_capacity_J_per_K_mol_atoms": {"50 K": 2.8, "100 K": 8.3, "200 K": 15.5, "298 K": 19.4, "600 K": 23.3, "1000 K": 24.3}, "isochoric_specific_heat_at_298_K_J_per_g_K": 0.305, "mean_on_site_force_constant_N_per_m": {"Hf": 288, "Ti": 131, "N": 220}, "rms_displacement_along_one_axis_at_298_K_Å": {"Hf": 0.048, "Ti": 0.071, "N": 0.06}, "rms_displacement_along_one_axis_at_0_K_Å": {"Hf": 0.026, "Ti": 0.044, "N": 0.05}, "rms_displacement_by_axis_at_298_K_Å": {"Hf": {"c": 0.052, "perpendicular to c": 0.047}, "Ti": {"c": 0.061, "perpendicular to c": 0.076}, "N": {"c": 0.059, "perpendicular to c": 0.06}}}, "ground_state": {"method": "r²SCAN", "program": "dft", "energy_above_hull_meV_per_atom": 46, "magnetic_order": "none"}, "notes_on_the_results": {"notes": ["For the interpolation, each force constant is shared among its pair's periodic images, with weights that fall as the seventh power of their distance, and the shares are then adjusted to meet Born and Huang's conditions of rotational invariance and zero stress. That leaves the modes at the superlattice's own wavevectors as they were calculated.", "The zone's boundary is listed only where a wave doubles the cell. The softest mode there has 68% of its kinetic energy on Ti and 32% on Hf. Ti moves furthest.", "The dispersion's lines are in the reciprocal axes of the conventional cell, and run from Γ up to the wave that doubles the primitive cell. A point with * is interpolated, which is least sure for the lowest branches, and can make a real mode imaginary, or an imaginary one real.", "The remaining notes are on the crystal's structure and ground state.", "Another structure of this formula, one from Alexandria in space group I4_1/amd, lies 6 meV per atom below the crystal."]}, "run_times": {"this_property": ["r²SCAN single point (4 atoms, 4,000 k-points): 16 s on 4 vCPUs (AMD EPYC).", "r²SCAN single point, 30 runs: from 19 s (4 atoms, 4,000 k-points) to 1.8 min (16 atoms, 1,000 k-points) on 16 vCPUs, summing to 29 min.", "phonopy, phonon spectrum and thermal properties from given force constants (4 atoms): 1 s on 4 vCPUs (AMD EPYC).", "phonopy, phonon spectrum and thermal properties from given force constants (4 atoms): 1 s on 1 vCPU (Intel Xeon).", "phonopy, phonon density of states from given force constants (4 atoms): 1 s on 1 vCPU (Intel Xeon).", "phonopy, phonon dispersion from given force constants (4 atoms): 1 s on 1 vCPU (Intel Xeon).", "Together these used 7.7 vCPU-hours."]}}